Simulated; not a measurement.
{"material": "amorphous SiO₂/largely crystalline HfO₂ with an oxide layer of 75% Sc and 25% V", "family": "dipole layers between amorphous silica and largely crystalline hafnia", "design": {"dopant": "V", "codopant": "Sc", "share": 75}, "added_cations_1e14_per_cm2": {"Sc": 5.44, "V": 1.81}, "method": "Learned potentials made this structure. NEP89 quenched the two films, and PET-MAD relaxed them, and then, with every mass set to 25 u, melted the middle of the stack at 5000 K, held it at 3200 K for 4.5 ps, cooled it to 1400 K in 9 ps and then to 100 K, and relaxed it. r²SCAN at 500 eV (PAW, Γ point, dipole correction) then relaxed it for up to 12 steps, towards 0.12 eV/Å. Atoms tagged 0 stayed where the potentials put them, and those tagged 2 moved as one body. The undoped stacks' and crystalline oxides' values were calculated beforehand in the DFT code, with the same PAW files. A threshold shift is the vacuum step of a blank, which is the same stack with a layer of HfO₂, less this stack's.", "check_against_measurements": "This method missed its check: for six elements, differences between mean shifts were 0.32 V off, where 0.25 was allowed and predicting no change gives 0.44. That supports a large change's direction, and not its size. The other quantities are unchecked. Measured with Sc alone, in other stacks: −0.05 V for a whole film of its oxide, with fixed charge taken out (Adachi et al., ECS Transactions 11(4), 157, 2007). No measured shift was compared for V.", "limits": "There is no silicon channel, gate metal or fixed charge, and the layer was put at the interface by hand. The potentials have no explicit long-range electrostatics. PET-MAD's energies favour large dipoles more than r²SCAN's do, so it probably exaggerates differences between layers. The slab's free faces can set its gap. The melt's height is fixed by an assumed volume for each oxide, which the added thickness mostly repeats.", "note": "This is one small glass. Its step scatters from glass to glass by 0.6 to 1.2 V, depending on the layer, so only the mean of many is a prediction. A state's shares are as the DFT code divides it among the atoms, and another division would give other shares.", "zero_of_the_shifts": "The blank only adds HfO₂ to HfO₂, which should shift nothing, yet its vacuum step lies 0.26 ± 0.05 V from that of the stack with no layer, for an unknown cause. So the zero of these shifts is unsure by about that much, and those from the blank were mostly more negative than the measured ones. This layer's mean shift is negative from the blank and positive from the stack with no layer, so the calculation doesn't show which way it moves a threshold.", "threshold_shift_of_all_cells_V": {"mean": -0.195, "standard_error": 0.083, "cells": 126, "mean_from_the_stack_with_no_layer": 0.074}, "r2SCAN": {"vacuum_step_hafnia_less_silica_eV": -0.755, "slab_gap_eV": 1.864, "highest_filled_state_shares": {"Si": 0.0, "O": 0.95, "Hf": 0.05, "V": 0.0, "Sc": 0.0}, "lowest_empty_state_shares": {"Si": 0.0, "O": 0.27, "Hf": 0.04, "V": 0.67, "Sc": 0.02}, "threshold_shift_V": -0.871, "largest_force_left_eV_per_angstrom": 0.096, "dopants": {"Sc": {"effective_coordination_number": 5.13, "oxygen_bond_angstrom": 2.117, "share_of_its_oxygens_on_Si": 0.28, "share_of_its_oxygens_on_Hf": 0.72}, "V": {"effective_coordination_number": 3.96, "oxygen_bond_angstrom": 1.715, "share_of_its_oxygens_on_Si": 0.12, "share_of_its_oxygens_on_Hf": 0.75}}, "Si_O_Si_bridges": 44, "oxygens_on_one_Si": 8, "O_O_bonds": 0}, "structure_from_the_learned_potentials": {"cell_angstrom": [10.5, 10.5, 29.0], "elements": "Si Si O O Si O O Si O Si Si Si O O O O Si Si O O O O Si O O O O O Si O Si O O O O O Si O Si O Si O O O O O O O O O Si O Si Si Si Si O Si O O O O O Si Si O O O O O O Si O O O O O O Hf O O O O O Hf O O Hf O Hf O O Hf O O O Hf Hf O Hf Hf O O Hf O O O O Hf Hf O Hf Hf Hf O O O O Hf O O O O O O O Hf O Hf Hf O O Hf O O O O Hf Hf Hf O Hf O O O O O O V Sc Sc O Sc Sc O O Sc O V O O O O Sc O O", "tags": "1001111011100101110100101010010110101001110001111110100011100001001110101122122121122222211111211212222112122221212111122211111121222121212111221111111111111111111111", "positions_angstrom": [[1.196, 6.935, 11.849], [10.06, 7.42, 6.318], [2.42, 7.739, 7.456], [3.828, 8.036, 9.736], [0.972, 4.391, 13.381], [0.638, 3.553, 9.38], [5.273, 7.469, 12.018], [6.4, 3.985, 6.864], [6.725, 0.607, 11.054], [3.453, 0.822, 11.738], [7.46, 0.02, 12.382], [7.18, 6.887, 6.011], [9.618, 8.591, 7.37], [2.884, 0.855, 13.251], [2.889, 2.609, 8.38], [0.576, 9.787, 10.211], [0.078, 4.483, 10.539], [7.79, 3.635, 9.583], [6.654, 5.325, 5.922], [0.691, 6.023, 10.605], [2.307, 5.9, 5.66], [6.117, 7.909, 5.281], [4.996, 3.562, 11.198], [0.992, 3.598, 6.854], [4.106, 4.258, 10.036], [8.722, 7.001, 5.452], [8.748, 9.787, 11.696], [6.251, 1.048, 8.428], [8.091, 9.01, 7.734], [4.501, 2.048, 11.528], [3.432, 8.661, 8.306], [2.361, 1.012, 10.55], [8.91, 2.32, 15.659], [0.709, 1.144, 8.302], [6.514, 3.651, 10.617], [4.889, 4.062, 7.434], [4.112, 3.98, 14.038], [2.571, 5.163, 8.135], [4.986, 8.916, 5.906], [4.876, 1.255, 19.395], [1.613, 0.229, 9.336], [4.731, 4.402, 12.584], [0.806, 8.001, 5.414], [0.138, 6.085, 7.078], [6.625, 2.439, 6.283], [3.818, 9.73, 18.513], [8.293, 2.063, 9.507], [0.153, 8.163, 12.179], [0.628, 3.806, 11.914], [8.969, 4.513, 10.293], [4.017, 8.232, 11.324], [2.778, 10.134, 8.299], [10.362, 9.755, 11.702], [1.266, 2.675, 8.189], [3.678, 4.028, 8.5], [6.469, 0.862, 6.803], [2.675, 7.518, 11.898], [6.512, 7.731, 13.066], [8.995, 9.02, 14.771], [7.447, 4.266, 8.063], [7.717, 10.283, 6.747], [4.834, 8.659, 7.512], [3.55, 8.438, 5.219], [7.355, 0.709, 9.568], [1.484, 5.181, 6.909], [7.299, 7.582, 7.497], [0.96, 6.063, 13.217], [7.972, 9.736, 9.183], [2.439, 3.884, 13.932], [5.354, 0.035, 5.878], [4.085, 9.823, 11.592], [2.321, 7.546, 5.841], [10.254, 9.235, 19.173], [7.829, 1.109, 13.528], [3.648, 4.348, 23.73], [6.093, 7.843, 23.777], [6.464, 9.899, 18.068], [6.413, 6.091, 21.965], [7.53, 0.843, 22.245], [0.809, 3.839, 16.787], [3.692, 6.088, 21.769], [9.465, 0.013, 16.82], [2.163, 7.753, 20.023], [8.947, 9.59, 21.768], [7.53, 4.342, 22.251], [8.901, 7.843, 23.726], [3.647, 0.844, 23.72], [2.281, 7.84, 22.247], [6.088, 0.838, 23.77], [10.357, 2.015, 17.203], [6.081, 0.436, 15.746], [1.252, 9.392, 14.979], [1.646, 9.894, 19.072], [4.605, 5.686, 17.825], [8.894, 0.845, 23.722], [8.408, 8.287, 17.424], [3.607, 7.673, 18.048], [10.195, 6.091, 23.354], [2.341, 0.932, 20.229], [2.281, 4.342, 22.251], [4.946, 9.589, 23.349], [6.412, 2.593, 21.963], [1.167, 9.592, 21.967], [9.328, 4.605, 16.022], [1.78, 8.567, 17.459], [6.092, 4.338, 23.781], [1.98, 4.271, 20.068], [8.94, 2.596, 21.769], [4.944, 6.089, 23.357], [2.278, 0.843, 22.25], [3.691, 2.599, 21.771], [1.183, 6.049, 19.616], [7.533, 7.84, 22.251], [4.807, 1.025, 17.301], [1.162, 6.09, 21.96], [9.267, 1.526, 18.908], [6.26, 7.36, 14.654], [9.812, 6.293, 18.894], [7.634, 2.768, 19.026], [8.899, 4.348, 23.727], [3.694, 9.588, 21.765], [1.161, 2.591, 21.96], [7.284, 4.674, 15.631], [3.564, 2.751, 17.619], [7.064, 6.096, 18.053], [4.694, 4.091, 19.937], [3.362, 2.641, 19.675], [2.155, 6.044, 17.909], [10.194, 9.59, 23.356], [5.642, 5.695, 19.731], [0.843, 7.839, 23.777], [0.837, 0.843, 23.778], [4.943, 2.591, 23.356], [3.331, 0.429, 15.931], [0.842, 4.339, 23.777], [7.269, 0.648, 20.101], [3.65, 7.842, 23.719], [5.455, 9.818, 19.841], [10.192, 2.592, 23.354], [5.798, 5.979, 16.156], [7.292, 4.448, 20.097], [8.582, 10.155, 18.766], [6.417, 9.59, 21.957], [8.94, 6.093, 21.768], [6.444, 2.371, 17.441], [5.115, 7.936, 16.709], [4.983, 2.793, 14.662], [8.946, 3.717, 17.85], [8.32, 7.098, 18.667], [10.447, 8.637, 16.501], [2.733, 4.422, 16.858], [1.318, 0.934, 17.93], [9.58, 0.551, 14.545], [9.458, 7.34, 13.863], [4.981, 7.714, 19.651], [0.879, 1.474, 15.271], [6.886, 2.3, 15.283], [6.586, 9.37, 13.126], [2.096, 0.361, 14.789], [7.658, 7.976, 19.979], [9.813, 6.578, 15.754], [10.204, 4.166, 14.295], [0.245, 0.288, 12.849], [6.699, 9.117, 16.04], [7.899, 7.006, 12.734], [4.159, 5.146, 15.241]]}, "structure_after_r2SCAN": {"cell_angstrom": [10.5, 10.5, 29.0], "elements": "Si Si O O Si O O Si O Si Si Si O O O O Si Si O O O O Si O O O O O Si O Si O O O O O Si O Si O Si O O O O O O O O O Si O Si Si Si Si O Si O O O O O Si Si O O O O O O Si O O O O O O Hf O O O O O Hf O O Hf O Hf O O Hf O O O Hf Hf O Hf Hf O O Hf O O O O Hf Hf O Hf Hf Hf O O O O Hf O O O O O O O Hf O Hf Hf O O Hf O O O O Hf Hf Hf O Hf O O O O O O V Sc Sc O Sc Sc O O Sc O V O O O O Sc O O", "tags": "1001111011100101110100101010010110101001110001111110100011100001001110101122122121122222211111211212222112122221212111122211111121222121212111221111111111111111111111", "positions_angstrom": [[1.231, 6.916, 11.816], [10.06, 7.42, 6.318], [2.42, 7.739, 7.456], [3.804, 7.969, 9.695], [0.968, 4.352, 13.322], [0.614, 3.56, 9.344], [5.287, 7.417, 11.898], [6.4, 3.985, 6.864], [6.728, 0.591, 11.017], [3.473, 0.794, 11.654], [7.463, -0.04, 12.316], [7.18, 6.887, 6.011], [9.618, 8.591, 7.37], [2.91, 0.82, 13.156], [2.889, 2.609, 8.38], [0.586, 9.724, 10.15], [0.084, 4.487, 10.51], [7.806, 3.634, 9.571], [6.654, 5.325, 5.922], [0.729, 6.009, 10.566], [2.307, 5.9, 5.66], [6.117, 7.909, 5.281], [5.007, 3.531, 11.146], [0.992, 3.598, 6.854], [4.118, 4.271, 10.02], [8.722, 7.001, 5.452], [8.761, 9.756, 11.632], [6.251, 1.048, 8.428], [8.091, 9.01, 7.734], [4.517, 2.012, 11.414], [3.432, 8.661, 8.306], [2.332, 1.0, 10.523], [8.917, 2.298, 15.51], [0.709, 1.144, 8.302], [6.529, 3.627, 10.592], [4.889, 4.062, 7.434], [4.086, 3.908, 13.964], [2.571, 5.163, 8.135], [4.986, 8.916, 5.906], [4.824, 1.173, 19.148], [1.599, 0.212, 9.316], [4.723, 4.344, 12.531], [0.806, 8.001, 5.414], [0.138, 6.085, 7.078], [6.625, 2.439, 6.283], [3.77, 9.639, 18.308], [8.314, 2.063, 9.483], [0.15, 8.111, 12.118], [0.655, 3.775, 11.849], [8.975, 4.521, 10.283], [4.028, 8.211, 11.266], [2.778, 10.134, 8.299], [10.372, 9.698, 11.641], [1.266, 2.675, 8.189], [3.678, 4.028, 8.5], [6.469, 0.862, 6.803], [2.684, 7.556, 11.894], [6.552, 7.651, 12.908], [8.918, 8.948, 14.604], [7.447, 4.266, 8.063], [7.717, 10.283, 6.747], [4.834, 8.659, 7.512], [3.55, 8.438, 5.219], [7.372, 0.715, 9.548], [1.484, 5.181, 6.909], [7.299, 7.582, 7.497], [1.028, 6.018, 13.163], [7.979, 9.738, 9.173], [2.411, 3.805, 13.894], [5.354, 0.035, 5.878], [4.123, 9.807, 11.477], [2.321, 7.546, 5.841], [10.212, 9.069, 18.72], [7.824, 1.056, 13.444], [3.61, 4.273, 23.463], [6.056, 7.767, 23.511], [6.428, 9.819, 17.829], [6.375, 6.015, 21.699], [7.492, 0.767, 21.979], [0.772, 3.782, 16.654], [3.654, 6.012, 21.502], [9.379, -0.026, 16.595], [2.096, 7.671, 19.783], [8.909, 9.515, 21.502], [7.493, 4.266, 21.985], [8.863, 7.768, 23.46], [3.609, 0.768, 23.454], [2.244, 7.764, 21.98], [6.05, 0.763, 23.504], [10.333, 1.951, 17.053], [6.059, 0.387, 15.536], [1.143, 9.337, 14.83], [1.63, 9.791, 18.846], [4.566, 5.618, 17.631], [8.857, 0.769, 23.455], [8.3, 8.204, 17.152], [3.591, 7.599, 17.797], [10.157, 6.015, 23.088], [2.29, 0.856, 19.971], [2.244, 4.266, 21.985], [4.909, 9.513, 23.082], [6.374, 2.517, 21.696], [1.129, 9.516, 21.701], [9.303, 4.551, 15.925], [1.796, 8.49, 17.214], [6.054, 4.262, 23.514], [1.946, 4.194, 19.796], [8.903, 2.52, 21.502], [4.906, 6.014, 23.09], [2.24, 0.767, 21.983], [3.654, 2.523, 21.504], [1.133, 5.965, 19.356], [7.495, 7.765, 21.984], [4.781, 0.978, 17.062], [1.125, 6.015, 21.693], [9.259, 1.411, 18.744], [6.336, 7.235, 14.48], [9.775, 6.222, 18.585], [7.612, 2.669, 18.877], [8.861, 4.273, 23.46], [3.657, 9.513, 21.498], [1.124, 2.516, 21.693], [7.265, 4.573, 15.466], [3.529, 2.683, 17.381], [7.026, 6.018, 17.838], [4.669, 4.003, 19.714], [3.332, 2.558, 19.427], [2.109, 6.0, 17.665], [10.156, 9.514, 23.09], [5.592, 5.616, 19.521], [0.806, 7.763, 23.51], [0.8, 0.767, 23.512], [4.906, 2.516, 23.089], [3.271, 0.305, 15.767], [0.804, 4.263, 23.51], [7.218, 0.576, 19.858], [3.613, 7.766, 23.453], [5.405, 9.728, 19.602], [10.155, 2.516, 23.087], [5.796, 5.909, 15.984], [7.261, 4.395, 19.86], [8.52, 10.081, 18.518], [6.38, 9.514, 21.691], [8.903, 6.017, 21.502], [6.453, 2.294, 17.27], [5.085, 7.866, 16.46], [4.934, 2.721, 14.605], [8.923, 3.624, 17.727], [8.28, 7.04, 18.406], [10.413, 8.555, 16.408], [2.698, 4.365, 16.653], [1.276, 0.804, 17.692], [9.561, 0.477, 14.451], [9.429, 7.278, 13.753], [4.961, 7.646, 19.417], [0.859, 1.424, 15.124], [6.9, 2.276, 15.149], [6.59, 9.293, 13.033], [2.036, 0.278, 14.631], [7.654, 7.926, 19.726], [9.78, 6.535, 15.635], [10.159, 4.17, 14.176], [0.287, 0.237, 12.762], [6.682, 9.06, 15.782], [7.933, 6.961, 12.512], [4.139, 5.119, 15.094]]}, "run_times": ["melt and quench of 2 cells with the learned potential PET-MAD, 64 runs (166 atoms): 2,687 to 6,491 s each on 4 vCPUs (AMD EPYC, Intel Xeon).", "r²SCAN relaxation, 128 runs (166 atoms): 112 to 1,077 s each on 16 vCPUs (AMD EPYC, Intel Xeon).", "HSE06 single point, 4 runs (166 atoms): 555 to 1,062 s each on 16 vCPUs (AMD EPYC, Intel Xeon)."]}